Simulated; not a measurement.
{"formula": "CaMg2Rh3O8", "space_group": "R3m", "property": "plasma frequency and Fermi velocity", "method": {"name": "r²SCAN", "program": "The DFT code and BoltzTraP2 26.3.1", "known_error": "In our tests on 28 metals, its plasma frequencies missed the measured ones by 13% in the median and were mostly too high, most of all in the magnets Fe and FeSn, at 1.7 and 2.6 times the measured."}, "notes": ["BoltzTraP2 interpolated the bands from 1248 irreducible k-points. The sums over the Fermi surface are at 300 K, without spin–orbit coupling. The plasma frequency is Drude's, unscreened. All electrons are taken to have one mean free path λ, which isn't calculated. Correlations that make electrons heavier are left out.", "These are the figures of the magnetic order that is given, and can change much with that order.", "The remaining notes are on the crystal's structure and ground state.", "Without a U, r²SCAN can turn an insulating oxide or halide with moments into a metal.", "r²SCAN can give a metal moments that are too large, or that the real one lacks, and can choose the wrong order."], "caution": "Some of these results are doubtful; see the notes after them.", "values": {"plasma_frequency_eV": 0.34, "rms_fermi_velocity_1e5_m_per_s": 1.06, "resistivity_times_mean_free_path_1e-16_ohm_m2": 451, "lowest_plasma_frequency_eV": 0.05, "highest_plasma_frequency_eV": 0.42, "resistivity_times_mean_free_path_along_best_axis_1e-16_ohm_m2": 303, "resistivity_times_mean_free_path_along_worst_axis_1e-16_ohm_m2": null}, "structure": {"cell": {"a": 6.207, "c": 14.661}, "sites": [["Ca", "3a", 0, 0, 0], ["Mg", "3a", 0, 0, 0.2382], ["Mg", "3a", 0, 0, 0.6151], ["Rh", "9b", 0.1678, 0.8322, 0.4511], ["O", "3a", 0, 0, 0.3785], ["O", "3a", 0, 0, 0.8509], ["O", "9b", 0.1428, 0.8572, 0.7097], ["O", "9b", 0.1785, 0.8215, 0.1941]], "relaxed_in": "r²SCAN", "starting_structure": "a calculated one from the Alexandria database"}, "ground_state": {"method": "r²SCAN", "program": "dft", "energy_above_hull_meV_per_atom": 61, "magnetic_order": "antiferromagnetic"}, "notes_on_the_results": {"notes": ["The plasma frequency is 0.42 eV in the ab plane and 0.05 along c, with a root mean square of 0.34. On their own k-mesh, these sums have 0.047 states per eV and atom at the Fermi level.", "The resistivity times λ is 303 × 10⁻¹⁶ Ω m² in the ab plane and 19000 along c, with a harmonic mean of 451. A product of over 999 isn't given as a value, since it is only rough, and the k-mesh's noise can make it far too low.", "A plasma frequency under 0.2 eV may be mostly the k-mesh's noise.", "In this method it has few carriers, whose number rests on a slight overlap of the bands, so these figures are only rough."]}, "run_times": {"this_property": ["r²SCAN single point with band energies, 12 runs (28 atoms, 256 k-points, spin-polarised): from 38 s (bands at 35 k-points) to 3.6 min (bands at 320 k-points) on 16 vCPUs (AMD EPYC), summing to 28 min.", "BoltzTraP2, band interpolation and Boltzmann transport, 5 runs (28 atoms, 14 bands): from 4 s (35 irreducible k-points) to 15 s (1,248 irreducible k-points) on 4 vCPUs (AMD EPYC), summing to 35 s.", "Together these used 7.4 vCPU-hours."]}}